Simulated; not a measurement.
{"step": "Si–H + NH₃ → Si–NH₂ + H₂", "site": "a dangling bond on Si, backed by three Si (a centre of the Pb family)", "place": "0.9 Å into the Si from interface 1, Si(001) under SiO₂", "stack": "SiO₂ on Si(001) (model 3)", "series": ["a molecule that takes the H off one passivated site (at H106, a dangling bond on Si, backed by three Si (a centre of the Pb family)) in a stack of SiO₂ on Si(001) (model 3), by the molecule", "the step X–H + NH₃ → X–NH₂ + H₂ (X is the site's own atom), at the dangling bonds in a stack of SiO₂ on Si(001) (model 3)", "X–H + NH₃ → X–NH₂ + H₂ (X is the site's own atom), at the dangling bond that H106 leaves in a stack of SiO₂ on Si(001) (model 3), and in stacks of the same bonding, by the channel's share of Ge"], "model": "The clean cell has 208 atoms and is 10.9 × 10.9 Å in the plane. It repeats 18 Å of Si and 12 Å of amorphous SiO₂, with no vacuum. In the plane the Si has r²SCAN's lattice constant (a = 5.444 Å). The film is one small, fully bonded network of about 2.2 g/cm³, which stands in for the glass. The channel's atoms with one, two and three bonds to O number 2, 5 and 2 at interface 1, and 2, 5 and 0 at interface 2. The cell is one of 48 networks that were annealed by switching bonds under a model of springs, with six H atoms on chosen sorts of site. The learned potential PET-MAD relaxed the lowest, and r²SCAN chose among eight for a low energy, a clean gap, a small field in the channel and a usual density. The cell was aged until 47 anneals and pushes with PET-MAD proposed nothing that r²SCAN put 0.01 eV lower. r²SCAN then relaxed its atoms and its period. A real interface has many local structures, and this is only one. The disorder of so small a cell leaves a built-in field of about 0.5 V/nm in the film, in HSE06, which shifts its levels with depth.", "method": "Plane-wave PAW DFT in our DFT code, with waves that fade out about a cutoff of 510 eV and end at 561, the one k-point (¼, ¼, ¼) and 0.01 eV of Gaussian smearing. A model of springs sketched routes for this step, with its possible partners and the sides from which they meet. A learned potential followed those, and proposed 4 routes. The meta-GGA r²SCAN took a single point at each one's top, and relaxed the ends of each, with all atoms free in a fixed lattice. It ran a climbing-image nudged elastic band of five inner images on 1 of them. The screened hybrid HSE06 then relaxed that route's ends and band again. The values in the double range-separated hybrid HISS are single points on HSE06's structures. The values in r²SCAN+rVV10 and the GGA RPBE are single points on r²SCAN's structures. The periodic images of each stage's fitted dipole are removed by this study's own model of layered dielectrics. Every functional's start, top and end were solved with a search for lower electronic states. This is one step at one site of one model, and another mechanism can be lower. The energies have no vibrations, tunnelling or temperature.", "known_errors": "Against 10 measured activation energies of H₂'s reaction with dangling bonds and of the H's loss, with zero-point terms, HSE06 was 0.35 eV off on average (16% of their size). That missed our marks, but beat predicting no change between like cases. The others' mean misses were: HISS 0.36 eV (17%), r²SCAN 0.39 eV (18%). At the Si and Ge of a channel, its barriers counted from H₂ in the gas were on average 0.33 eV too low (21%), and its energies to free an H atom 0.48 eV too high (18%). Some of the measured barriers count from H₂ dissolved in the oxide, which could move that first error by 0.1 eV (6%) either way. Those are all in Si, SiGe, SiC or SiO₂, and no other material's, passivant's or step's energy was checked. In 162 cases drawn at random, a wider search from another seed found a top over 0.1 eV lower in r²SCAN for 11, by up to 1.05 eV (65% of its barrier). In 124 cases, VASP's r²SCAN barrier on the same structures differed by 0.01 eV on average (0.9%).", "conventions": "The reaction energy is the end's less the start's. Each is this route's own local minimum, with the reactants or the products side by side, and their lowest form can lie well under it. Atoms keep their numbers in the clean stack, but for added ones and the site's own H, which follow those, and z runs across the layers. Each near atom is given in one periodic image, so a bond may cross the cell's edge. An IAO charge is an atom's charge in our DFT code's intrinsic atomic orbitals.", "bonds_in_HSE06": {"broken": ["Si100–H209", "N210–H213"], "formed": ["Si100–N210", "H209–H213"]}, "barrier_eV": {"HSE06": 1.3, "HISS": 1.45, "r²SCAN": 1.34, "r²SCAN+rVV10": 1.33, "RPBE": 1.2}, "reverse_barrier_eV": {"HSE06": 1.06, "HISS": 1.23, "r²SCAN": 1.15, "r²SCAN+rVV10": 1.14, "RPBE": 0.99}, "reaction_energy_eV": {"HSE06": 0.24, "HISS": 0.22, "r²SCAN": 0.19, "r²SCAN+rVV10": 0.19, "RPBE": 0.21}, "eV over the neutral passivated site alone and NH₃ in the gas": {"start": {"HSE06": 0.2, "HISS": 0.13, "r²SCAN": -0.05, "r²SCAN+rVV10": -0.3, "RPBE": 0.68}, "top": {"HSE06": 1.5, "HISS": 1.58, "r²SCAN": 1.29, "r²SCAN+rVV10": 1.03, "RPBE": 1.88}, "end": {"HSE06": 0.44, "HISS": 0.35, "r²SCAN": 0.14, "r²SCAN+rVV10": -0.11, "RPBE": 0.89}}, "agreement_of_the_functionals": {"spread_of_the_barrier": "0.25 eV, or 19% of HSE06's barrier", "all_give_the_reaction_energy_one_sign": true}, "paths": {"HSE06": {"distance_along_it_angstrom": [0.0, 1.75, 3.51, 5.25, 7.07, 8.52, 9.37], "uncorrected_energy_eV": [0.0, 0.1, 0.2, 1.31, 1.0, 0.29, 0.24], "lengths_angstrom": {"Si100–H209": [1.48, 1.48, 1.5, 2.02, 2.74, 3.13, 3.08], "Si100–N210": [3.1, 2.79, 2.09, 1.91, 1.89, 1.71, 1.71], "H209–H213": [3.52, 2.78, 2.41, 2.31, 1.7, 0.74, 0.74], "N210–H213": [1.01, 1.01, 1.02, 1.02, 1.04, 2.3, 2.72]}}, "r²SCAN": {"distance_along_it_angstrom": [0.0, 1.71, 3.53, 5.36, 7.12, 8.24, 9.8], "uncorrected_energy_eV": [0.0, 0.07, 0.22, 1.35, 1.07, 0.61, 0.19], "lengths_angstrom": {"Si100–H209": [1.49, 1.48, 1.5, 2.03, 2.74, 2.85, 3.08], "Si100–N210": [3.12, 2.88, 2.13, 1.92, 1.9, 1.72, 1.72], "H209–H213": [3.53, 2.81, 2.4, 2.33, 1.77, 0.77, 0.74], "N210–H213": [1.01, 1.01, 1.02, 1.02, 1.03, 1.82, 2.74]}}}, "hydrogen's_vibrations_in_r²SCAN": {"moving_atoms_with_all_others_held": ["H209", "H213"], "harmonic_modes_per_cm": {"start": [595, 740, 921, 1220, 2166, 3438], "top": [443, 586, 1024, 1143, 1189, 3326], "end": [264, 372, 409, 459, 564, 4426]}, "note": "The top's unstable mode needs atoms that are held here, so it isn't among these, and the top's zero-point term keeps a mode too many.", "zero_point_energy_to_add_eV": {"barrier": {"H": -0.085, "D": -0.06}, "reverse_barrier": {"H": 0.076, "D": 0.053}, "reaction_energy": {"H": -0.16, "D": -0.113}}}, "rates": {"about": "Estimates as (kT/h) exp(−barrier/kT), with any zero-point term above, and with no entropy or tunnelling. They are for atoms that already lie as at that end, so the supply of a reactant isn't in them. A barrier under 0.15 eV has none, nor has a path with no top between its ends, or an end that is held or that lies over a dip. The isotope ratio is from the harmonic partition functions of the modes above. An error of 0.1 eV is a factor of 18 at 125 °C, and of 6 at 400 °C.", "forward at 125 °C": {"log10_per_second": {"HSE06": -2.5, "HISS": -4.4, "r²SCAN": -3.0, "r²SCAN+rVV10": -2.8, "RPBE": -1.2}, "spread_in_decades": 3.2, "rate_over_that_with_D_for_every_moving_H": 1.9}, "forward at 400 °C": {"log10_per_second": {"HSE06": 4.1, "HISS": 2.9, "r²SCAN": 3.8, "r²SCAN+rVV10": 3.8, "RPBE": 4.8}, "spread_in_decades": 1.9, "rate_over_that_with_D_for_every_moving_H": 1.4}, "reverse at 125 °C": {"log10_per_second": {"HSE06": -1.5, "HISS": -3.6, "r²SCAN": -2.6, "r²SCAN+rVV10": -2.5, "RPBE": -0.6}, "spread_in_decades": 3.0, "rate_over_that_with_D_for_every_moving_H": 0.8}, "reverse at 400 °C": {"log10_per_second": {"HSE06": 4.6, "HISS": 3.4, "r²SCAN": 4.0, "r²SCAN+rVV10": 4.0, "RPBE": 5.2}, "spread_in_decades": 1.8, "rate_over_that_with_D_for_every_moving_H": 1.0}}, "electrons_in_HSE06": {"gap of Si, eV": 1.13, "start": {"iao_charges": {"H209": -0.09, "N210": -0.83, "H211": 0.3, "H212": 0.3, "H213": 0.3, "Si100": 0.06}, "localised orbitals over the valence edge of Si": [{"eV": -2.87, "spin": "both", "filling": 1.0, "largest_shares": {"N210": 0.23}}]}, "top": {"iao_charges": {"H209": -0.28, "N210": -0.7, "H211": 0.34, "H212": 0.33, "H213": 0.35, "Si100": 0.31}, "localised orbitals over the valence edge of Si": [{"eV": 0.17, "spin": "both", "filling": 1.0, "largest_shares": {"H209": 0.19, "Si87": 0.18, "Si93": 0.11, "Si100": 0.06}}]}, "end": {"iao_charges": {"H209": -0.03, "N210": -0.91, "H211": 0.31, "H212": 0.29, "H213": 0.02, "Si100": 0.42}}}, "ends_in_HSE06": {"start": [{"atom": "H209", "bonds_angstrom": {"Si100": 1.484}}, {"atom": "N210", "bonds_angstrom": {"H212": 1.01, "H213": 1.011, "H211": 1.012}, "bond_angles_degrees": [105.2, 106.5, 107.3]}, {"atom": "H211", "bonds_angstrom": {"N210": 1.012}}, {"atom": "H212", "bonds_angstrom": {"N210": 1.01}}, {"atom": "H213", "bonds_angstrom": {"N210": 1.011}}, {"atom": "Si100", "bonds_angstrom": {"H209": 1.484, "Si105": 2.318, "Si92": 2.324, "Si93": 2.347}, "bond_angles_degrees": [102.8, 103.3, 107.5, 113.4, 114.0, 115.3]}], "end": [{"atom": "H209", "bonds_angstrom": {"H213": 0.742}}, {"atom": "N210", "bonds_angstrom": {"H212": 1.006, "H211": 1.008, "Si100": 1.711}, "bond_angles_degrees": [110.2, 118.9, 121.0]}, {"atom": "H211", "bonds_angstrom": {"N210": 1.008}}, {"atom": "H212", "bonds_angstrom": {"N210": 1.006}}, {"atom": "H213", "bonds_angstrom": {"H209": 0.742}}, {"atom": "Si100", "bonds_angstrom": {"N210": 1.711, "Si105": 2.297, "Si92": 2.316, "Si93": 2.419}, "bond_angles_degrees": [99.1, 105.1, 105.2, 108.9, 116.5, 122.7]}]}, "near_atoms_in_HSE06_angstrom": {"start": {"H213": [-0.22, -1.1, 1.89], "N210": [0.0, -1.24, 0.91], "H212": [-0.29, -0.4, 0.45], "H211": [-0.61, -1.99, 0.59], "H209": [0.16, -0.14, -1.47], "Si100": [1.1, -1.18, -1.98], "O172": [1.63, 0.84, 2.02], "O192": [-2.37, 0.04, 1.99], "O197": [-2.66, 1.37, -0.21], "O174": [3.04, -0.95, 0.46], "O108": [-0.64, 2.69, -1.57], "O107": [-1.94, 0.95, -2.66], "Si135": [2.68, -0.4, 1.94], "Si105": [2.39, -2.23, -0.37], "Si97": [-2.16, 2.11, -1.56], "Si138": [-2.99, 1.4, 1.36], "O206": [2.12, -1.65, 2.82], "O157": [0.27, 3.03, 2.24], "Si127": [1.73, 2.4, 2.44], "O200": [1.98, -3.34, 0.77], "Si93": [2.66, 0.09, -3.19], "O190": [-1.9, -3.58, -0.61], "Si134": [-3.02, -1.33, 2.56], "O204": [-2.86, -2.63, 1.6], "Si92": [-0.13, -2.64, -3.31], "Si117": [1.71, -3.15, 2.37], "Si90": [0.08, 3.06, -3.06], "O171": [3.77, 2.09, -0.64], "O183": [0.17, -3.54, 2.69], "Si131": [-3.27, -3.12, 0.11], "Si89": [-2.97, -0.05, -3.44], "O188": [2.85, 3.15, 1.56], "O203": [2.03, 4.09, -0.67], "O145": [-2.27, -1.62, 3.95], "Si101": [4.31, 1.24, -1.92], "Si123": [3.32, 3.48, 0.06], "Si98": [1.24, 4.72, -1.95]}, "top, those over 0.1 Å from the start": {"H213": [0.0, 0.0, 0.0], "N210": [-0.34, -0.63, -0.72], "H212": [-1.03, -0.11, -1.28], "H211": [-0.82, -1.42, -0.28], "H209": [1.37, 0.77, -1.69], "Si100": [1.06, -1.22, -1.87], "O172": [1.69, 0.86, 1.93], "O192": [-2.29, -0.01, 1.91], "O108": [-0.73, 2.75, -1.58], "O107": [-1.95, 0.88, -2.55], "Si105": [2.46, -2.3, -0.39], "O206": [1.94, -1.6, 2.75], "O200": [1.86, -3.31, 0.77], "Si93": [2.49, 0.16, -2.96], "O171": [3.88, 2.1, -0.54]}, "end, those over 0.1 Å from the start": {"H213": [0.98, 1.8, -0.56], "N210": [-0.22, -0.63, -0.84], "H212": [-1.0, -0.16, -1.26], "H211": [0.01, -0.19, 0.04], "H209": [1.61, 1.41, -0.5], "Si100": [0.99, -1.3, -1.84], "O192": [-2.26, -0.01, 1.9], "O108": [-0.72, 2.77, -1.6], "Si105": [2.46, -2.33, -0.4], "O206": [1.99, -1.65, 2.76], "Si93": [2.57, 0.07, -3.07], "Si134": [-2.89, -1.36, 2.55], "O204": [-2.76, -2.66, 1.59], "O171": [3.87, 2.12, -0.62], "O145": [-2.15, -1.63, 3.95]}}, "run_times": ["r²SCAN relaxation in our DFT code (208 atoms): 37 s on 16 vCPUs (AMD EPYC).", "r²SCAN single point with a search for lower states in our DFT code (208 atoms): 67 s on 16 vCPUs (AMD EPYC).", "sketches of the reaction's routes from a model of springs: 4 s on 2 vCPUs (AMD EPYC).", "searches for saddles and their ends with a learned potential, and not DFT (212 atoms): 151 s on one shared H100.", "r²SCAN single point in our DFT code, 4 runs (212 atoms): 27 to 53 s each on 16 vCPUs (AMD EPYC, Intel Xeon).", "r²SCAN relaxation of a reaction's end in our DFT code, 8 runs (212 atoms): 51 to 124 s each on 16 vCPUs (AMD EPYC, Intel Xeon 6975P-C).", "r²SCAN elastic band in our DFT code (212 atoms): 47 s on one H100.", "r²SCAN single point with a search for lower states in our DFT code, 3 runs (212 atoms): 10 to 11 s each on one H100.", "HSE06 relaxation in our DFT code (208 atoms): 17 s on one H200.", "HSE06 single point with a search for lower states in our DFT code (208 atoms): 27 s on one H200.", "HSE06 relaxation of a reaction's end in our DFT code, 2 runs (212 atoms): 14 s each on one H100.", "HSE06 elastic band in our DFT code (212 atoms): 89 s on one H100.", "HSE06 single point with a search for lower states in our DFT code, 3 runs (212 atoms): 27 s each on one H100.", "HISS single point with a search for lower states in our DFT code, 3 runs (212 atoms): 40 to 41 s each on one H100.", "HISS single point with a search for lower states in our DFT code (208 atoms): 50 s on one H200.", "RPBE single point with a search for lower states in our DFT code, 3 runs (212 atoms): 9 s each on one H100.", "RPBE single point with a search for lower states in our DFT code (208 atoms): 53 s on 16 vCPUs (AMD EPYC).", "r²SCAN+rVV10 single point with a search for lower states in our DFT code, 3 runs (212 atoms): 10 s each on one H100.", "r²SCAN+rVV10 single point with a search for lower states in our DFT code (208 atoms): 80 s on 16 vCPUs (AMD EPYC).", "r²SCAN displacements of hydrogen in our DFT code, 3 runs (212 atoms): 329 to 356 s each on 16 vCPUs (AMD EPYC 9755, Intel Xeon 6975P-C)."]}